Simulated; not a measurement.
{"formula": "Rb3PrAc2Se6", "space_group": "C2/m", "property": "electric field gradients and quadrupole couplings", "method": {"name": "r²SCAN+rVV10", "program": "our DFT code", "known_error": "In our tests on 74 crystals, 83 quadrupole couplings of various elements lay typically 10% from the measured ones, and within 25% four times in five, though small ones can be far off."}, "notes": ["The gradients are for atoms at rest. Vzz is the tensor's principal value of largest size. A coupling is the size of eQVzz/h, for the isotope's tabulated quadrupole moment Q (Stone, IAEA, INDC(NDS)-0833, 2021). A site's number counts its element's sites in the structure's order.", "We haven't compared a gradient at Ac with measurement, so the known error doesn't cover it.", "Any hyperfine field from the 4f moments of Pr is left out.", "The values leave out spin–orbit coupling.", "The remaining notes are on the crystal's structure and ground state.", "Pr is calculated as trivalent, with its 4f electrons held in the core, so their moment and levels are left out. Its PAW file is pslibrary's, regenerated with an added f projector that was set by agreement with VASP.", "The gap in r²SCAN+rVV10 is usually too narrow, but the 4f levels that are left out, above all Pr's and Tb's, can really lie inside a wide gap, and make the real one narrower still."], "structure": {"cell": {"a": 20.489, "b": 4.509, "c": 9.479, "beta": 107.18}, "sites": [["Rb", "2a", 0, 0, 0], ["Rb", "4i", 0.3329, 0, 0.6658], ["Pr", "2c", 0, 0, 0.5], ["Ac", "4i", 0.3352, 0, 0.1698], ["Se", "4i", 0.1539, 0, 0.5989], ["Se", "4i", 0.1752, 0, 0.0629], ["Se", "4i", 0.4937, 0, 0.2817]], "relaxed_in": "r²SCAN+rVV10", "starting_structure": "a calculated one from the Alexandria database"}, "values": {"sites": {"Rb1": {"Vzz_1e21_V_per_m2": -2.98, "asymmetry": 0.48, "Vzz_axis": "at 41° to its shortest bond (to Se)", "isotope": "87Rb", "quadrupole_coupling_size_MHz": 9.61, "highest_NQR_line_MHz": 4.98}, "Rb2": {"Vzz_1e21_V_per_m2": -3.29, "asymmetry": 0.24, "Vzz_axis": "at 47° to its shortest bond (to Se)", "isotope": "87Rb", "quadrupole_coupling_size_MHz": 10.6, "highest_NQR_line_MHz": 5.35}, "Pr": {"Vzz_1e21_V_per_m2": null}, "Ac": {"Vzz_1e21_V_per_m2": 10.3, "asymmetry": 0.18}, "Se1": {"Vzz_1e21_V_per_m2": 2.22, "asymmetry": 0.64}, "Se2": {"Vzz_1e21_V_per_m2": -0.65, "asymmetry": 0.21}, "Se3": {"Vzz_1e21_V_per_m2": -2.73, "asymmetry": 0.6}}}, "ground_state": {"method": "r²SCAN+rVV10", "program": "our DFT code", "energy_above_hull_meV_per_atom": 4, "magnetic_order_without_4f_moments": "none"}, "notes_on_the_results": {"notes": ["In 10²¹ V/m², Vzz comes out as +3.87 (asymmetry 0.09) at Pr. That isn't given as a value, since the 4f electrons are frozen as a round shell, which leaves out their own gradient."]}, "run_times": {"this_property": ["Our DFT code, r²SCAN+rVV10 single point with electric field gradients (12 atoms, 96 k-points): 21 s on 16 vCPUs (Intel Xeon)."]}}